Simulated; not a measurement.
{"material": "P6₃/mmc Cr₂AlC(0001) on Pnma Pd₃B(010)", "family": "joints between two conductors", "design": {"substrate": "Pd3B", "film": "Cr2AlC", "fit": 1}, "method": "One abrupt interface between two stoichiometric slabs in vacuum, at 0 K, with the film strained to the substrate. Indices are on the axes of each space group's standard setting. Each crystal was relaxed beforehand in r²SCAN+rVV10 in VASP. The learned potential PET-MAD ranked its faces and endings, and with D3 chose the arrangement, and but for magnetic metals and some other magnets set the film's thinning and inner displacements and each slab's far face, which DFT holds as they are. r²SCAN+rVV10 in our DFT code (PAW, 480 eV, dipole correction) relaxed up to 6 Å on each side of the interface, and the same atoms of each slab alone, for up to three pairs of endings. The values are those of the pair with the highest work of separation less the cost of its two cuts, which is the potential's less what the bare slabs gain in DFT.", "check_against_measurements": {"summary": "The works were compared with published values for 30 pairs. The 6 pairs of solid elements, whose values rest on estimated surface energies, were 0.27 J/m² off (root mean square), but the 24 of a metal on a carbide, nitride or boride, mostly measured as liquid drops and then raised by 28% (the median by which the solid metals' calculated surface energies exceed their liquids' measured surface tensions), were 1.3 J/m² too high on average, and their differences hardly beat predicting none (1.15 against 1.26 J/m²). The work functions of 41 faces, nearly all of elements, were 0.31 eV off, and 0.11 eV too low on average. Works between other compounds, and the distance, are unchecked. About a fifth of the library was added after this comparison: most of its magnets, ordered alloys and semimetals, every crystal of over 24 atoms, and those with Pr, Nd or a noble gas.", "properties": {"work of separation": {"bar": "missed, with an error in a change of 1.18 J/m², against a bar of 0.45 and 1.44 for predicting no change", "least_change_taken_as_resolved": "1.45 J/m²"}, "contact potential": {"bar": "missed, with an error in a change of 0.41 eV, against a bar of 0.30 and 0.82 for predicting no change", "least_change_taken_as_resolved": "0.45 eV"}}}, "warnings": ["Cr₂AlC is taken to have no magnetic order, and so has no spin here, whether or not r²SCAN would give it a moment.", "Nothing tests how far the two crystals would react in time, or whether this interface could be grown. Other faces, endings or oxygen contents can give very different values."], "caution": "Some of these results are doubtful; see the notes after them.", "substrate": {"formula": "Pd3B", "space_group": "Pnma", "lattice_lengths_A": [5.474, 7.608, 4.852], "face": "(010)", "cells_in_the_ending": 1, "outer_planes_before_relaxing": "Pd₂, Pd₂B₂ at 1.4 Å, Pd₂ at 2.7 Å", "on_the_relaxed_bare_face": "each element's outermost atom lies at a depth of 0.0 Å for Pd and 1.3 Å for B", "bare_work_function_eV": 4.39}, "film": {"formula": "Cr2AlC", "space_group": "P6_3/mmc", "lattice_lengths_A": [2.824, 2.824, 12.603], "face": "(0001)", "cells_in_the_ending": 1, "outer_planes_before_relaxing": "Al, Cr at 2.1 Å", "on_the_relaxed_bare_face": "each element's outermost atom lies at a depth of 0.0 Å for Al, 2.1 Å for Cr and 3.2 Å for C", "note": "The lattice lengths are the unstrained crystal's, and the bare levels the strained film's.", "bare_work_function_eV": 4.48}, "fit": "4 cells of Cr₂AlC(0001) on 1 of Pd₃B(010), with [1-100] along [001], in 26.6 Å² and 64 atoms; the film is strained by −0.8% and −3.1% in the plane and +0.9% along its normal", "values": {"work_of_separation_J_per_m2": 4.36, "shortest_distance_across_A": 2.47, "contact_potential_eV": 0.09}, "standard_errors": {}, "definitions": {"work_of_separation_J_per_m2": "The energy to part the interface into two relaxed slabs, with the film still strained.", "shortest_distance_across_A": "The shortest distance between an atom of the substrate and one of the film.", "contact_potential_eV": "The film's work function less the substrate's, on the bare faces that join."}, "search": ["the learned potential PET-MAD, with D3's dispersion, relaxed 32 placings of 2 pairs of endings, and has a work of separation of 4.51 J/m² for this one", "Pd₃B ends, before relaxing and in one cell of its face, in Pd₂, Pd₂B₂ at 1.4 Å, Pd₂ at 2.7 Å", "Cr₂AlC ends, before relaxing and in one cell of its face, in Al, Cr at 2.1 Å"], "other_endings": ["in the same DFT with Cr₂AlC ending in Cr, C at 1.1 Å, Cr at 2.1 Å, which ranks 0.41 J/m² behind: contact potential +0.39 eV and work of separation 4.00 J/m², with a bare work function of 4.78 eV for Cr₂AlC and Cr–Pd nearest across (its joined cell's furthest atom, of Pd, moved 1.35 Å; less sure, for a rearranged joined cell and the start of a reaction or of mixing)"], "bonding": "shortest distance across 2.47 Å (Al–Pd, the film's atom first); contacts within 1.17 times their covalent radii and 0.7 Å of both atoms' shortest: Al–Pd 45.2 per nm² at 2.47–2.88 Å", "structure": {"cell_A": [[4.852, 0.0, 0.0], [0.0, 5.474, 0.0], [0.0, 0.0, 40.32]], "symbols": "Pd Pd Pd Pd B B Pd Pd Pd Pd Pd Pd B B Pd Pd Pd Pd Pd Pd B B Pd Pd Pd Pd Pd Pd B B Pd Pd Cr C Cr Al Cr C Cr Al Cr C Cr Al Cr C Cr Al Cr C Cr Al Cr C Cr Al Cr C Cr Al Cr C Cr Al", "substrate_atoms": 32, "positions_from_the_learned_potential_A": [[1.58, 4.43, 6.99], [0.83, 1.69, 6.99], [4.05, 5.22, 8.22], [3.22, 2.49, 8.22], [0.32, 3.32, 8.3], [2.09, 0.59, 8.29], [0.86, 1.75, 9.66], [1.56, 4.48, 9.66], [3.99, 3.69, 10.69], [3.29, 0.95, 10.69], [0.76, 0.21, 12.06], [1.66, 2.94, 12.06], [4.54, 2.13, 12.06], [2.74, 4.86, 12.06], [3.27, 0.98, 13.42], [4.01, 3.72, 13.42], [1.58, 4.49, 14.5], [0.85, 1.75, 14.5], [4.09, 5.27, 15.86], [3.19, 2.53, 15.86], [0.31, 3.35, 15.86], [2.11, 0.61, 15.86], [0.95, 1.9, 17.3], [1.48, 4.64, 17.29], [3.89, 3.7, 18.3], [3.39, 0.96, 18.3], [1.2, 0.8, 20.35], [1.22, 3.54, 20.36], [0.09, 2.13, 19.17], [2.34, 4.86, 19.16], [3.61, 2.21, 20.81], [3.65, 4.95, 20.82], [1.26, 3.57, 33.33], [4.5, 3.58, 32.28], [0.46, 4.94, 31.16], [1.28, 3.57, 29.06], [0.47, 4.94, 26.95], [4.5, 3.58, 25.86], [1.25, 3.57, 24.74], [0.48, 4.94, 22.64], [1.26, 0.84, 33.33], [4.5, 0.84, 32.28], [0.46, 2.21, 31.16], [1.28, 0.84, 29.06], [0.47, 2.21, 26.95], [4.5, 0.84, 25.86], [1.25, 0.84, 24.74], [0.46, 2.2, 22.64], [3.69, 4.94, 33.33], [2.07, 4.94, 32.28], [2.89, 0.84, 31.16], [3.71, 4.94, 29.06], [2.89, 0.84, 26.95], [2.07, 4.94, 25.85], [3.69, 4.94, 24.77], [2.85, 0.84, 22.71], [3.69, 2.21, 33.33], [2.07, 2.21, 32.28], [2.89, 3.58, 31.16], [3.71, 2.2, 29.06], [2.89, 3.58, 26.95], [2.07, 2.21, 25.85], [3.69, 2.21, 24.77], [2.85, 3.58, 22.71]], "relaxed_positions_A": [[1.58, 4.43, 6.99], [0.83, 1.69, 6.99], [4.05, 5.22, 8.22], [3.22, 2.49, 8.22], [0.32, 3.32, 8.3], [2.09, 0.59, 8.29], [0.86, 1.75, 9.66], [1.56, 4.48, 9.66], [3.99, 3.69, 10.69], [3.29, 0.95, 10.69], [0.76, 0.21, 12.06], [1.66, 2.94, 12.06], [4.54, 2.13, 12.06], [2.74, 4.86, 12.06], [3.27, 0.98, 13.42], [4.01, 3.72, 13.42], [1.58, 4.49, 14.5], [0.85, 1.75, 14.5], [4.09, 5.27, 15.86], [3.19, 2.53, 15.86], [0.31, 3.35, 15.86], [2.11, 0.61, 15.86], [0.9, 1.84, 17.27], [1.53, 4.58, 17.27], [3.96, 3.73, 18.32], [3.33, 0.99, 18.32], [1.2, 0.79, 20.39], [1.23, 3.53, 20.38], [0.1, 2.11, 19.18], [2.34, 4.85, 19.17], [3.63, 2.21, 20.84], [3.63, 4.94, 20.86], [1.26, 3.58, 33.33], [4.5, 3.58, 32.28], [0.46, 4.95, 31.16], [1.28, 3.58, 29.05], [0.46, 4.95, 26.96], [4.5, 3.58, 25.87], [1.25, 3.58, 24.77], [0.48, 4.94, 22.68], [1.26, 0.84, 33.33], [4.5, 0.84, 32.28], [0.46, 2.21, 31.16], [1.28, 0.84, 29.05], [0.46, 2.21, 26.96], [4.5, 0.84, 25.87], [1.25, 0.84, 24.77], [0.45, 2.2, 22.68], [3.68, 4.95, 33.33], [2.07, 4.95, 32.28], [2.89, 0.84, 31.16], [3.7, 4.95, 29.05], [2.88, 0.84, 26.96], [2.07, 4.95, 25.87], [3.69, 4.95, 24.79], [2.84, 0.84, 22.75], [3.68, 2.21, 33.33], [2.07, 2.21, 32.28], [2.89, 3.58, 31.16], [3.7, 2.21, 29.05], [2.88, 3.58, 26.96], [2.07, 2.21, 25.87], [3.68, 2.21, 24.79], [2.84, 3.58, 22.75]], "largest_force_eV_per_A": 0.014}, "notes_on_the_results": {"warnings": ["The joined cell has rearranged, moving an atom of Pd in Pd₃B by 1.3 Å, and another search could end elsewhere.", "The crystals have begun to react or mix, and the values include that. These atoms have lost at least half of their shortest bonds to their own crystal, and are bonded to the other: 2 Pd of Pd₃B (from B to Al)."]}, "run_times": ["structure search with the learned potential PET-MAD and D3 (64 atoms): 144 s on 16 vCPUs (AMD EPYC).", "r²SCAN+rVV10 relaxation of a slab in our DFT code, 5 runs (32 to 64 atoms): 54 to 192 s each on 16 vCPUs (AMD EPYC, Intel Xeon).", "r²SCAN+rVV10 single point of a slab in our DFT code, 5 runs (32 to 64 atoms): 37 to 162 s each on 16 vCPUs (AMD EPYC)."]}